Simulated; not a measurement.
{"formula": "Pb3V2O8", "space_group": "P2_1/c", "property": "effective masses", "method": {"name": "r²SCAN without spin–orbit coupling or phonons, as the bare bands' conductivity masses, averaged over each edge's carriers at 300 K", "program": "The DFT code and BoltzTraP2 26.3.1", "known_error": "We have no test on bands as narrow as its holes', whose masses depend strongly on the functional, and whose real carriers often hop as small polarons, while in our tests the electrons' masses of 12 semiconductors were 8% off HSE06's."}, "notes": ["A carrier's mass is the harmonic mean over directions.", "The distance to the next band is the least at one k-point, among the states within 0.1 eV of the edge.", "Spin–orbit coupling on its heavy atoms can change the masses markedly.", "Coordinates of k are in the reciprocal axes of the conventional cell.", "The remaining notes are on the crystal's structure and ground state.", "In our tests on thirteen oxides of pentavalent V, the gap in r²SCAN was from 13% narrower than the measured one to 30% wider, and more often wider.", "With spin–orbit coupling a gap in r²SCAN is usually too narrow, so it needn't be nearer the real one than the gap without."], "values": {"electron_mass_mₑ": 2.7, "electron_masses_by_direction_mₑ": {"at 12° from c": 1.8, "along b": 2.9, "at 12° from the normal to the bc plane": 4.8}, "electron_density_of_states_mass_mₑ": 4.3, "effective_density_of_conduction_states_at_300_K_per_cm3": 2.2e+20, "conduction_bottom_at": "near k = (0.18, 0, 0.1)", "distance_to_the_next_conduction_band_eV": 0.01, "hole_mass_mₑ": 4.2, "hole_masses_by_direction_mₑ": {"at 3° from c": 2.6, "along b": 5.1, "at 3° from the normal to the bc plane": 7.5}, "hole_density_of_states_mass_mₑ": 5.9, "effective_density_of_valence_states_at_300_K_per_cm3": 3.6e+20, "valence_top_at": "zone-boundary point k = (0.5, 0, 0)", "distance_to_the_next_valence_band_eV": 0.0}, "structure": {"cell": {"a": 7.459, "b": 6.332, "c": 9.411, "beta": 114.83}, "sites": [["Pb", "2a", 0, 0, 0], ["Pb", "4e", 0.3849, 0.0989, 0.7889], ["V", "4e", 0.2038, 0.5195, 0.9027], ["O", "4e", 0.036, 0.044, 0.7245], ["O", "4e", 0.2464, 0.1993, 0.524], ["O", "4e", 0.2772, 0.7381, 0.0176], ["O", "4e", 0.3309, 0.0259, 0.2878]], "relaxed_in": "r²SCAN", "starting_structure": "a calculated one from the Materials Project"}, "ground_state": {"method": "r²SCAN", "program": "dft", "energy_above_hull_meV_per_atom": 0, "magnetic_order": "none"}, "run_times": {"this_property": ["r²SCAN single point with band energies, 6 runs (26 atoms, 24 k-points): from 11 s (bands at 46 k-points) to 47 s (bands at 320 k-points) on 16 vCPUs, summing to 2.7 min.", "r²SCAN single point with band energies (26 atoms, 24 k-points, bands at 1 k-point): 7 s on 4 vCPUs (AMD EPYC).", "BoltzTraP2, band interpolation and Boltzmann transport (26 atoms, 11 bands, 576 irreducible k-points): 22 s on 4 vCPUs (Intel Xeon).", "Together these used 45 vCPU-minutes."]}}